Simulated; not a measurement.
{"formula": "CaAlSiH", "space_group": "P3m1", "property": "surface energy and band edges", "of": {"face": "(1 0 -1 0)", "terminations": ["AlH, with Si at 1.19 Å beneath it as cut", "Ca, with Si at 1.19 Å beneath it as cut"]}, "method": {"name": "r²SCAN on a slab, with HSE06 for the band edges that are marked so", "program": "dft", "known_error": "In our tests on ten faces, ionisation energies were on average 0.4 eV off in HSE06 and 0.8 in r²SCAN, and up to 1.1 and 1.7 too low (MgO), and seven faces' affinities 0.3 and 0.4 eV off on average, and up to 0.9 and 1.2; the surface energy is untested."}, "notes": ["Those differ slightly, which adds to the error of any difference between the runs, and can by itself fail a check.", "The band edges are the crystal's own, and leave out the face's states in the gap, which either side may hold.", "The cut breaks 10.2 Ca–H (2.42 Å), 5.1 Al–Si (2.44 Å) and 5.1 Ca–Si (3.14 Å) bonds per nm², besides 10.2 Ca–Al (3.22 Å) contacts, for the two new faces together.", "The slab's two sides differ, so its energy and stress are their means, and any pair of numbers is in the order of the terminations.", "The slab is bare and stoichiometric. A learned potential (PET-OMat) chose its cut and starting positions, from which r²SCAN relaxed it, with its middle held. A reconstruction may have been missed."], "caution": "Some of these results are doubtful; see the notes after them.", "structure": {"cell": {"a": 4.126, "c": 4.732}, "sites": [["Ca", "1a", 0, 0, 0], ["Al", "1b", "1/3", "2/3", 0.4578], ["Si", "1c", "2/3", "1/3", 0.5671], ["H", "1b", "1/3", "2/3", 0.0916]], "relaxed_in": "r²SCAN", "starting_structure": "a calculated one from the Materials Project", "slab": {"atoms": 24, "thickness_A": 21.4, "surface_cell": {"a": 4.13, "b": 4.73, "gamma": 90.0}}}, "values": {"mean_surface_energy_J_per_m2": 0.96, "ionisation_energy_eV": [5.44, 2.53], "electron_affinity_eV": [4.8, 1.89], "ionisation_energy_hse06_eV": [5.57, 2.69], "electron_affinity_hse06_eV": [4.69, 1.81], "empty_surface_states_below_conduction_bottom_eV": 0.31, "mean_tensile_surface_stress_averaged_over_directions_N_per_m": 1.5, "outer_atoms_move_out_from_slab_middle_A": [{"Al": 0.11, "H": 1.69}, {"Ca": -0.32}]}, "ground_state": {"method": "r²SCAN", "program": "dft", "energy_above_hull_meV_per_atom": 5, "magnetic_order": "none"}, "notes_on_the_results": {"notes": ["Relaxing moves H atoms by up to 2.6 Å, so the values are of a face that has rearranged, and may no longer end as it was cut.", "The remaining notes are on the crystal's structure and ground state.", "At its size, the gap in r²SCAN is typically 20 to 40% too narrow, by our tests, and can be under half the real one."]}, "run_times": {"this_property": ["The learned potential PET-OMat, first guess at the structure, which DFT may not use (4 atoms): 9 s on 4 vCPUs (Intel Xeon).", "The learned potential PET-OMat, screening and relaxations of candidate slabs, 5 runs (at most 128 atoms): from 48 s (1 face) to 3.4 min (13 faces) on 16 vCPUs (AMD EPYC), summing to 7.7 min.", "r²SCAN single point, 14 runs: from 14 s (16 atoms, 16 k-points, cell with vacuum) to 2.3 min (4 atoms, 4,508 k-points) on 4 vCPUs (Intel Xeon), summing to 9.8 min.", "r²SCAN single point, 18 runs: from 12 s (20 atoms, 196 k-points, cell with vacuum) to 3.0 min (64 atoms, 70 k-points, cell with vacuum) on 16 vCPUs, summing to 16 min.", "r²SCAN single point, 3 runs: from 3 s (4 atoms, 392 k-points) to 32 s (4 atoms, 3,234 k-points) on 4 vCPUs, summing to 47 s.", "r²SCAN single point, 2 runs (40 atoms, cell with vacuum): 65 s (28 k-points) and 1.9 min (112 k-points) on 16 vCPUs (Intel Xeon).", "r²SCAN relaxation in a fixed cell, 8 runs (cell with vacuum): from 11 s (16 atoms, 30 k-points, 5 steps) to 62 s (40 atoms, 45 k-points, 5 steps) on 16 vCPUs, summing to 3.6 min.", "r²SCAN single point with band energies, 2 runs (cell with vacuum): 14 s (24 atoms, 42 k-points, bands at 33 k-points) and 4.0 min (40 atoms, 98 k-points, bands at 26 k-points) on 16 vCPUs.", "r²SCAN single point with band energies (4 atoms, 288 k-points, bands at 1 k-point): 7 s on 4 vCPUs (Intel Xeon).", "HSE06 single point with band energies (4 atoms, 288 k-points, bands at 1 k-point): 8 s on 16 vCPUs (AMD EPYC).", "HSE06 single point, 3 runs (cell with vacuum): from 28 s (16 atoms, 16 k-points) to 50 s (28 atoms, 15 k-points) on 16 vCPUs, summing to 2.1 min.", "Together these used 11 vCPU-hours.", "These runs were for 7 cuts of its faces together."]}}